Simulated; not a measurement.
{"molecule": "RhH(PF3)", "what": "The cross section and rate for the ionisation of hydrido(trifluorophosphine)rhodium by electrons, with its polarisability, in the gas", "formula": "HF3PRh", "ligands": {"PF3": "trifluorophosphine"}, "about": "Each species is calculated as one molecule in vacuum, in its lowest form found. Molecules are chosen to fill series, and some have never been made.", "series": ["The ions of MH(PF3), in the gas", "The ions of Rh(PF3)X, in the gas", "The ions of RhHL (L neutral), in the gas", "The ions of RhH(PF3)ₙ, in the gas"], "method": {"structure": "The lowest form found of the neutral, a singlet, from starts that the learned potential OrbMol-v2 proposed. It was relaxed in ωB97X-D3(BJ), in PySCF.", "cross_section": "The binary-encounter-Bethe (BEB) model of Kim and Rudd (Phys. Rev. A 50, 3954), a formula with no fitted constant, on the binding and kinetic energies of Hartree–Fock orbitals from PySCF 2.15.1. Those are in def2-TZVP. The level with the largest share (98%) of the orbital that ωB97X-D3(BJ)'s ion lacks is moved to ωB97M-V's vertical ionisation energy, as is any that lies above that, and the others keep Hartree–Fock's energies, which are often too deep. The rates depend strongly on those levels, so they're rougher than the peak. It's the total over all the ions that a collision gives, but leaves out excitation followed by autoionisation. Orbitals of like energies are listed together. Atoms beyond Ne have that basis uncontracted, and SBKJC core potentials, after Huo and Kim (Chem. Phys. Lett. 319, 576). Ionisation from those cores is left out.", "on_G₀W₀'s_levels": "The same sum, on ωB97X-D3(BJ)'s orbitals in that basis, with their binding energies from PySCF's G₀W₀ (density-fitted, by analytic continuation), and with no level moved. Each estimates a band of the photoelectron spectrum, without spin–orbit coupling, though beyond about 20 eV a real band often breaks up into satellites. Levels that DFT puts deeper than 40 eV only keep DFT's energies, and are marked so. A level's make-up is Löwdin's, in the free atoms' orbitals.", "dipole_and_polarisability": "ωB97M-V without its VV10 term, in PySCF, with all electrons in x2c-TZVPPall and diffuse functions. The polarisability is the electronic part alone, from the dipole in small static fields."}, "checks_against_measurements": ["On 1 measured peak cross section of a transition metal's compound, BEB on Hartree–Fock's levels is off by 0.30 Å² (2.0%), but that is too few to judge. BEB on G₀W₀'s levels is off by 9.7%.", "The rates, and the cross sections away from the peak, aren't checked.", "On 23 measured first photoelectron bands of transition metals' compounds (mostly closed shells), G₀W₀ is off by a mean of 0.25 eV (2.6%) and at most 0.7 eV, which passes the limit of 5% that was set beforehand. Their deeper levels aren't checked.", "On 16 measured polarisabilities (of hydrides, halides, three metallocenes and OsO4), ωB97M-V is off by a mean of 0.31 Å³ (3.6%), which passes the limit of 6% that was set beforehand, as do its trends. It had no case like this one, so this counts as unchecked."], "vertical_ionisation_energy_eV": {"ωB97M-V": 8.21, "PBE0-D3(BJ)": 8.2, "r²SCAN-D4": 8.2, "B2GP-PLYP-D3(BJ)": 8.43, "CCSD(T)": 8.4}, "Hartree–Fock_orbitals_[binding_eV,kinetic_eV,electrons]": [[9.2, 60.4, 2, "moved to the ionisation energy"], [10.6, 69.5, 2], [10.8, 70.3, 2], [11.7, 67.9, 2], [12.6, 38.3, 2], [15.0, 54.0, 2], [18.0, 89.8, 4], [18.3, 88.1, 2], [19.5, 81.6, 4], [20.8, 67.9, 2], [21.3, 74.8, 4], [24.8, 63.0, 2], [44.2, 104.8, 4], [45.7, 92.7, 2], [63.4, 64.4, 6], [100.7, 43.0, 2], [716.5, 1013.4, 6]], "BEB_cross_section_Å²": {"10 eV": 0.246, "12 eV": 0.708, "15 eV": 1.79, "20 eV": 3.61, "30 eV": 6.89, "50 eV": 10.0, "70 eV": 11.1, "100 eV": 11.4, "200 eV": 9.91, "500 eV": 6.3, "1000 eV": 3.95}, "its_peak": {"eV": 94, "Å²": 11.4}, "BEB_rate_coefficient_for_Maxwellian_electrons_m³_per_s": {"kT = 2 eV": {"value": 3.8e-16, "with_the_methods'_highest_and_lowest_ionisation_energies": [3.5e-16, 3.9e-16]}, "kT = 3 eV": {"value": 2.5e-15, "with_the_methods'_highest_and_lowest_ionisation_energies": [2.4e-15, 2.6e-15]}, "kT = 5 eV": {"value": 1.5e-14, "with_the_methods'_highest_and_lowest_ionisation_energies": [1.4e-14, 1.5e-14]}, "kT = 10 eV": {"value": 7.2e-14, "with_the_methods'_highest_and_lowest_ionisation_energies": [7.1e-14, 7.2e-14]}}, "on_G₀W₀'s_levels": {"G₀W₀_levels_[binding_eV,kinetic_eV,electrons,make-up]": [[7.9, 62.3, 2, "77% Rh 4d"], [8.7, 71.0, 2, "99% Rh 4d"], [9.3, 67.3, 2, "89% Rh 4d"], [9.9, 66.9, 2, "88% Rh 4d"], [12.4, 41.8, 2, "47% Rh 4d, 44% H 1s"], [13.5, 61.4, 2, "39% F 2p, 25% Rh 4d"], [15.4, 93.0, 2, "100% F 2p"], [15.9, 88.4, 4, "96% F 2p"], [17.0, 81.8, 4, "98% F 2p"], [18.3, 62.3, 2, "72% F 2p"], [19.0, 75.3, 4, "82% F 2p"], [22.2, 62.9, 2, "57% F 2p, 24% P 3s"], [37.9, 105.5, 4, "88% F 2s"], [39.4, 90.2, 2, "75% F 2s"], [55.4, 65.0, 4, "100% Rh 4p", "DFT's"], [56.2, 64.5, 2, "98% Rh 4p", "DFT's"], [88.9, 43.7, 2, "98% Rh 4s", "DFT's"], [674.6, 1012.8, 6, "100% F 1s", "DFT's"]], "BEB_cross_section_Å²": {"8 eV": 0.0069, "10 eV": 0.506, "12 eV": 1.36, "15 eV": 2.74, "20 eV": 5.14, "30 eV": 8.97, "50 eV": 12.4, "70 eV": 13.5, "100 eV": 13.7, "200 eV": 11.7, "500 eV": 7.32, "1000 eV": 4.56}, "its_peak": {"eV": 88, "Å²": 13.7}, "BEB_rate_coefficient_for_Maxwellian_electrons_m³_per_s": {"kT = 2 eV": 6.7e-16, "kT = 3 eV": 4.1e-15, "kT = 5 eV": 2.1e-14, "kT = 10 eV": 9.6e-14}, "agreement": "Its first level, at 7.95 eV, is 3% below ωB97M-V's vertical ionisation energy without its spin–orbit shift. Its peak is 20% above that on Hartree–Fock's levels, and its rate at kT = 3 eV is 60% above theirs."}, "in_ωB97M-V": {"dipole_moment_D": 3.5, "mean_polarisability_Å³": 8.67}, "atoms_in_ωB97X-D3(BJ)_Å": "Rh 0.000 0.000 0.000; H -0.735 -1.282 -0.360; F -0.688 -0.201 -3.057; P 0.456 -0.185 -1.987; F 1.370 0.894 -2.674; F 1.209 -1.456 -2.505", "run_times": ["ωB97X-D3(BJ) relaxations of a neutral species, with its vibrations, and its single points in four functionals and with spin–orbit coupling, and its ions at that structure, its Hartree–Fock orbitals and its dipole in small fields, in PySCF (6 atoms): 1,152 s on 4 vCPUs (AMD EPYC).", "a repeat of a neutral's Hartree–Fock orbitals, in PySCF (6 atoms): 14 s on 16 vCPUs (Intel Xeon).", "ωB97X-D3(BJ) single points of a neutral and its cation, with the neutral's Hartree–Fock orbitals and G0W0 levels, in PySCF (6 atoms): 34 s on 4 vCPUs (AMD EPYC)."]}